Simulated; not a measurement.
{"formula": "Ag2SnGeS4", "space_group": "Pmn2_1", "property": "point defect", "of": {"defect": "Sb on Sn's site"}, "method": {"name": "r²SCAN supercell at one k-point, searched from several starting structures in PBEsol, corrected for its size, and set against HSE06's band edges", "program": "VASP 6.6.1, with our DFT code for the band edges and the permittivity, and pydefect 0.10.1 for the correction"}, "notes": ["Charges from +1 to −1 were calculated, in a supercell of 64 atoms whose images lie 12.5 Å apart. There, at one mean-value k-point, away from Γ, VASP relaxed eleven defect structures with PBEsol, and then, with r²SCAN, the best at each charge that the defect held. A relaxation stops, often at its first step in the second functional, once it is predicted to gain under 4 meV more in the first or 8 meV in the second, and that gain is counted. One that runs out of steps may have up to 50 meV left. The size correction (after Kumagai and Oba) uses a static permittivity of 10 to 25 by axis.", "The remaining notes are on the crystal's structure and ground state.", "r²SCAN puts Cu's and Ag's filled d levels too high, so such a compound's gap is typically 0.6 to 1.1 eV too narrow, and can close."], "caution": "Some of these results are doubtful; see the notes after them.", "structure": {"cell": {"a": 9.177, "b": 6.549, "c": 6.229}, "sites": [["Ag", "4b", 0.2464, 0.2007, 0], ["Sn", "2a", 0, 0.7357, 0.0324], ["Ge", "2a", 0, 0.3385, 0.4964], ["S", "2a", 0, 0.347, 0.1324], ["S", "2a", 0, 0.663, 0.6123], ["S", "4b", 0.2037, 0.1863, 0.5945]], "relaxed_in": "r²SCAN", "starting_structure": "a calculated one from the Alexandria database"}, "values": {"host_band_gap_eV": 2.19, "stable_charges": [1, 0, -1], "transition_levels": [{"charges": "+1/0", "above_valence_band_eV": 1.33, "below_conduction_band_eV": 0.86}, {"charges": "0/-1", "above_valence_band_eV": 1.49, "below_conduction_band_eV": 0.7}], "formation_energy_with_fermi_level_at_valence_band_top_eV": {"+1": -0.37, "0": 0.96, "-1": 2.45}, "formation_energy_with_fermi_level_in_mid_gap_eV": 0.72, "growth_for_these_energies": {"favours_the_defect": "most", "chemical_potentials_from_elements_at_0_K_eV": {"Sb": 0.0, "Sn": -0.46}, "in_equilibrium_with": ["the phases into which the crystal would decompose, in its place", "elemental Sb", "solid SnS from the Materials Project", "solid SnGeS₃ from the Materials Project", "solid Ag₂GeS₃ from our own calculations", "solid AgSbS₂ from the Materials Project"]}, "unpaired_electrons": {"+1": 0, "0": 1, "-1": 0}, "capture_of_a_carrier": {"charge_before": 0, "captures": "hole", "zero_phonon_line_eV": 1.33, "relaxation_energy_eV": 0.6, "mean_phonon_energy_meV": 19, "huang_rhys_factor": 32.2, "classical_barrier_to_nonradiative_capture_eV": 0.23, "emission_peak_if_radiative_eV": 0.74, "emission_width_at_300_K_eV": 0.42}}, "ground_state": {"method": "r²SCAN", "program": "our DFT code", "energy_above_hull_meV_per_atom": 11, "magnetic_order": "none"}, "notes_on_the_results": {"notes": ["Aligned by the mean electrostatic potential, HSE06's valence-band top lies 0.27 eV below r²SCAN's, and its conduction-band bottom 0.15 eV above r²SCAN's, whose gap is 1.77 eV with the supercell's settings. These values leave out spin–orbit coupling, which narrows the ground state's gap by 0.02 eV. Unless it is said below, a deep level stays put while those edges move, so its depth changes by that edge's shift.", "At a charge of +1, it has 4 S at 2.49 to 2.74 Å, where Sn had 4 S at 2.62 to 2.79 Å. At a charge of 0, with one unpaired electron and 50% of the atoms' spin on one Sb, it has 3 S at 2.49 to 2.75 Å, where Sn had 4 S at 2.62 to 2.79 Å (of which 1 S is now 3.05 Å away). At a charge of −1, it has 4 S at 2.46 to 2.88 Å, where Sn had 4 S at 2.62 to 2.79 Å, and lies 0.8 Å off the site, and 2 S atoms have moved 0.7 to 0.9 Å off their sites.", "These energies put the crystal 11 meV per atom above its competing phases of other formulas, which is within the functional's error, so it is taken as level with them, which narrows the chemical potentials' range or fixes them.", "At a charge of 0 the defect can capture a hole from the valence-band top, which frees 1.33 eV. The atoms then move, by 4.9 amu^½ Å in mass-weighted distance, and give 0.60 eV to phonons, so the emission peaks at 0.74 eV. Of that relaxation, 0.07 eV is the correction for the cell's size, mostly for the ions' polarisation beyond it. The motion and its forces are only those within the cell. By the forces that set off that motion, the phonons' mean energy is 19 meV, and so the Huang–Rhys factor is 32. That makes the band 0.25 eV wide at half its height in the cold, and 0.42 eV at 300 K. The two states' parabolas cross 0.23 eV up, which is the classical barrier to capture without light. Any error in HSE06's gap passes into these energies. Stiff modes rule the phonons' mean energy, so the Huang–Rhys factor is a lower bound. In our tests in GaN, this method's emission peaks were 0.15 to 0.9 eV too low.", "With the Fermi level less than 0.37 eV above the valence-band top its energy is below zero, so it would form until it had pushed the Fermi level back.", "The charge 0 is stable by only 0.08 eV, which is within this method's error, so it may not be stable at all. Only the nearest neighbours are listed, so longer bonds may be left out."], "on_the_method": {"known_error": "Twenty donors' levels were 0.15 eV from measured ones on average, but the seven deeper than 0.1 eV were 0.4 off and the worst 1.4; formation energies were 0.5 eV off for Schottky and Frenkel pairs, nearly all in halides, and a like calculation of neutral oxygen vacancies was 0.8 eV off."}}, "run_times": {"this_property": ["Our DFT code, r²SCAN single point (16 atoms, 24 k-points): 12 s on 4 vCPUs (AMD EPYC).", "Our DFT code, HSE06 single point with band energies (16 atoms, 24 k-points, bands at 9 k-points): 3.4 min on 16 vCPUs (AMD EPYC).", "Our DFT code, r²SCAN single point with band energies (16 atoms, 64 k-points, bands at 4 k-points): 21 s on 4 vCPUs (Intel Xeon).", "Our DFT code, r²SCAN DFPT Γ-point phonons, permittivity and Born charges with their ground state (16 atoms, 36 k-points, 567-point k-mesh for the density and further k-points of its own for the field's response): 5.6 min on 16 vCPUs (AMD EPYC).", "pydefect, finite-size charge corrections, 12 runs: 2 to 3 s each on 4 vCPUs (AMD EPYC), summing to 26 s.", "Its runs, timed or not, include those on the perfect crystal, and any on an element, but not those behind its hull of competing phases."]}}